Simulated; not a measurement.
{"formula": "ScF3", "space_group": "P6/mmm", "property": "spin–orbit splittings at the band edges", "method": {"name": "r²SCAN with spin–orbit coupling", "program": "dft", "known_error": "In our tests on 11 semiconductors with no atom heavier than tellurium, r²SCAN's split-off energies were typically 5% under the measured ones (in Carrier and Wei, arXiv:cond-mat/0403409), while its gaps are usually too narrow, and its spin splittings have had only one test against measurement (Sakano et al., arXiv:1205.3005)."}, "notes": ["The bands, and so the gap, were made self-consistent with spin–orbit coupling, with no atom moved.", "The crystal has an inversion, which with time reversal keeps every level twofold, so no band's spins are split.", "The remaining notes are on the crystal's structure and ground state.", "A real form can lie above another if it is made at high pressure or temperature. DFT can also misrank two forms, as r²SCAN puts rutile above anatase, and hcp Co above bcc.", "The gap of a halide in r²SCAN is typically 25 to 35% too narrow, by our tests."], "values": {"r²SCAN_gap_without_the_coupling_eV": 6.99, "r²SCAN_gap_with_the_coupling_eV": 6.98, "valence_top_at": "A", "conduction_bottom_at": "Γ", "valence_spin_splitting_meV": 0, "valence_spin_splitting_coefficient_α_eV_Å": 0, "conduction_spin_splitting_meV": 0, "conduction_spin_splitting_coefficient_α_eV_Å": 0}, "structure": {"cell": {"a": 7.832, "c": 4.031}, "sites": [["Sc", "3f", 0.5, 0, 0], ["F", "3g", 0.5, 0, 0.5], ["F", "6l", 0.2141, 0.4282, 0]], "relaxed_in": "r²SCAN", "starting_structure": "a measured one from the Crystallography Open Database"}, "ground_state": {"method": "r²SCAN", "program": "dft", "energy_above_hull_meV_per_atom": 9, "magnetic_order": "none"}, "notes_on_the_results": {"notes": ["Without the coupling, the valence edge at A has three levels within 21 meV. With it, the second pair of levels there lies 18 meV lower than the first, and the third 29 meV lower. The closest fit to one threefold level has a split-off energy of 15 meV. That doesn't count as a value, since the fit misses one of the levels by 6.9 meV.", "Without the coupling, the conduction edge at Γ has three levels within 54 meV. With it, the second pair of levels there lies 47 meV higher than the first, and the third 60 meV higher. The closest fit to one threefold level has a split-off energy of 17 meV. That doesn't count as a value, since unrelated levels can fit so small an energy by chance.", "The remaining notes are on the crystal's structure and ground state.", "The crystal lies 9 meV per atom above another structure of this formula, a measured one (COD 4127282) in space group Pm-3m."]}, "run_times": {"this_property": ["r²SCAN+SOC single point with band energies (12 atoms, 54 k-points, with a search for the band edges over many further k-points): 7 s on 16 vCPUs (AMD EPYC)."]}}